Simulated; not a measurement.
{"formula": "La3AgAl3", "space_group": "C2/m", "property": "relaxed structure and formation energy", "method": {"name": "r²SCAN", "program": "dft", "known_error": "On alloys and other crystals with few anions or none in our tests, it missed measured formation enthalpies by 0.05 eV per atom and volumes by 1.5% on average. Its competing phases and elements may have used any of our builds. Put on one zero, their energies agreed within 0.13 meV per atom in nine of ten, but about one magnetic run in fifty ended in another state."}, "notes": ["DFT took every step of the relaxation. No distortion of lower symmetry was looked for, except any that an order of spins or orbitals brings, so the crystal may be unstable against one.", "The hull is built from a list of measured and predicted phases of these elements, in the same method. Most of those were relaxed by a learned potential and then loosely by DFT, which in a few left the potential's cell as it was.", "In our tests the cohesive energies of 22 transition metals missed by 0.4 eV per atom on average, and a compound carries its elements' errors in proportion.", "The states at the Fermi level are averaged over about 0.1 eV.", "A label such as La1 counts that element's sites, in the structure's order.", "The formation energy is relative to double hcp La, fcc Ag and fcc Al.", "Our list of phases has no other structure of this formula, so none was compared."], "structure": {"cell": {"a": 11.031, "b": 4.834, "c": 14, "beta": 102.37}, "sites": [["La", "4i", 0.0064, 0, 0.2602], ["La", "4i", 0.1757, 0, 0.5541], ["La", "4i", 0.3551, 0, 0.8649], ["Ag", "4i", 0.3371, 0, 0.0984], ["Al", "4i", 0.1053, 0, 0.9703], ["Al", "4i", 0.305, 0, 0.2838], ["Al", "4i", 0.4831, 0, 0.59]], "relaxed_in": "r²SCAN", "before_relaxation": {"source": "a calculated one from the Alexandria database", "space_group": "C2/m", "cell": {"a": 11.101, "b": 4.813, "c": 14.137, "beta": 103.85}, "sites": [["La", "4i", 0.0067, 0, 0.2628], ["La", "4i", 0.1756, 0, 0.5566], ["La", "4i", 0.3548, 0, 0.8654], ["Ag", "4i", 0.3374, 0, 0.0981], ["Al", "4i", 0.103, 0, 0.9691], ["Al", "4i", 0.304, 0, 0.2823], ["Al", "4i", 0.481, 0, 0.5887]]}}, "values": {"formation_energy_eV_per_atom": -0.4, "energy_above_hull_meV_per_atom": 55, "cohesive_energy_eV_per_atom": 4.03, "band_gap_eV": 0.0, "states_at_fermi_level_per_eV_per_atom": 0.63, "unenhanced_sommerfeld_coefficient_mJ_per_K2_per_mol_of_atoms": 1.47, "density_g_per_cm3": 5.52, "volume_Å3_per_atom": 26.04, "magnetic_order": "none", "dimensions_of_bonding": 3, "is_polar": false, "nearest_neighbours_Å": {"Al–Al": 2.61, "Ag–Al": 2.69, "La–Al": 3.19}, "neighbours": {"La1": "6 Al at 3.19 to 3.35 Å, 4 La (2 at 3.52, 1 at 3.61 and 1 at 4.00 Å) and 2 Ag at 3.56 Å", "La2": "7 Al at 3.29 to 3.39 Å and 4 La (2 at 3.45, 1 at 3.61 and 1 at 3.85 Å)", "La3": "7 Al at 3.30 to 3.73 Å, 4 Ag (2 at 3.32 and 2 at 3.33 Å) and 3 La (2 at 3.52 and 1 at 4.00 Å)", "Ag": "4 Al (1 at 2.69, 2 at 2.73 and 1 at 2.79 Å) and 6 La (2 at 3.32, 2 at 3.33 and 2 at 3.56 Å)", "Al1": "1 Al at 2.63 Å, 3 Ag (2 at 2.73 and 1 at 2.79 Å) and 6 La at 3.20 to 3.73 Å", "Al2": "1 Al at 2.61 Å, 1 Ag at 2.69 Å (Al–Al–Ag 112°) and 7 La at 3.24 to 3.42 Å", "Al3": "2 Al at 2.61 and 2.63 Å (111° apart) and 7 La at 3.19 to 3.39 Å"}, "shortest_distances_of_other_pairs_Å": {"Ag–Ag": 3.86}, "lowest_mixture_of_other_formulas": [{"formula": "LaAl", "space_group": "Cmcm", "share_of_atoms": 0.571, "formation_energy_eV_per_atom": -0.466, "structure_is_from": "the Materials Project"}, {"formula": "LaAgAl", "space_group": "Imm2", "share_of_atoms": 0.429, "formation_energy_eV_per_atom": -0.439, "structure_is_by_analogy": true}], "energy_above_that_mixture_meV_per_atom": 55}, "notes_on_the_results": {"notes": ["No lower state came from starting with parallel or opposed spins."]}, "run_times": {"relaxation_and_ground_state": ["The learned potential PET-MAD, first guess at the structure, which DFT may not use (14 atoms): 15 s on 4 vCPUs (Intel Xeon).", "r²SCAN single point, 2 runs (14 atoms, 30 k-points, spin-polarised): 46 to 59 s each on 4 vCPUs (Intel Xeon).", "r²SCAN single point, 22 runs: from 5 s (14 atoms, 120 k-points, light settings) to 2.0 min (28 atoms, 60 k-points, spin-polarised, light settings) on 16 vCPUs, summing to 11 min.", "r²SCAN relaxation, 4 runs (14 atoms): from 8 s (48 k-points, 4 steps) to 4.9 min (120 k-points, spin-polarised, 13 steps) on 16 vCPUs, summing to 8.1 min.", "r²SCAN single point with band energies (14 atoms, 128 k-points, bands at 168 k-points): 18 s on 16 vCPUs (AMD EPYC).", "Together these used 5.3 vCPU-hours."]}}